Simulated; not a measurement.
{"formula": "CePt2B", "space_group": "P6_222", "property": "magnetic ground state among collinear orders", "method": {"name": "r²SCAN", "program": "dft", "known_error": "On compounds of Ce, Yb and the actinides in our tests, it told rightly whether a magnet has a net moment or is an antiferromagnet in 29 of 41, and gave moments to 30 of 43 that have no magnetic order."}, "notes": ["The moments are spins alone, and a site's is that within a sphere whose radius is about 0.4 of its atom's shortest bond.", "The values with spin–orbit coupling rest on a further run, with no atom moved and the spins started along c. All the others leave it out. A small change in Ce's spin doesn't show that the coupling matters little.", "The polarisation is averaged over about 0.1 eV.", "r²SCAN leaves the 4f electron of trivalent Ce at the Fermi level, which can make an insulator a metal. A partly filled 4f shell has several states in r²SCAN, and a calculation can end in one that is up to 0.1 eV per atom above the lowest.", "r²SCAN can give a metal moments that are too large, or that the real one lacks, and can choose the wrong order.", "The moment on Ce is the spin alone, without the orbital moment, which opposes the spin and is usually larger."], "caution": "Some of these results are doubtful; see the notes after them.", "structure": {"cell": {"a": 5.481, "c": 7.972}, "sites": [["Ce", "3c", 0.5, 0, 0], ["Pt", "6i", 0.1533, 0.3066, 0], ["B", "3d", 0.5, 0, 0.5]], "relaxed_in": "r²SCAN", "starting_structure": "a measured one from the Crystallography Open Database"}, "values": {"magnetic_order": "ferromagnetic", "kind_of_order_is_decided_in_this_method": false, "net_moment_μB_per_formula_unit": 1.0, "magnetisation_T": 0.17, "site_moments_μB": {"Ce": 0.92}, "spin_polarisation_at_fermi_level_percent": 27, "with_spin_orbit": {"sizes_of_spin_moments_μB": {"Ce": 0.89}, "net_spin_moment_μB_per_formula_unit": 0.96}, "without_it_on_the_same_k_points": {"sizes_of_spin_moments_μB": {"Ce": 0.93}, "net_spin_moment_μB_per_formula_unit": 0.98}, "list_of_orders": [{"order": "spins opposed in 1/3 of the Ce–Ce pairs at 3.82 Å, 1/3 at 5.44 Å and 2/3 at 5.98 Å", "energy_meV_per_magnetic_atom": -56}, {"order": "spins opposed in 2/3 of the Ce–Ce pairs at 3.82 Å, 1/3 at 5.44 Å and 1/3 at 5.98 Å", "energy_meV_per_magnetic_atom": -55}, {"order": "spins opposed in 2/3 of the Ce–Ce pairs at 3.82 Å, 1/3 at 5.44 Å and 2/3 at 5.98 Å", "energy_meV_per_magnetic_atom": -55}, {"order": "spins opposed in 1/3 of the Ce–Ce pairs at 3.82 Å, 2/3 at 5.44 Å and 1/3 at 5.98 Å", "energy_meV_per_magnetic_atom": -55}, {"order": "parallel spins", "energy_meV_per_magnetic_atom": 0}, {"order": "spins opposed in all of the Ce–Ce pairs at 3.82 Å, all at 5.44 Å and none at 5.98 Å", "energy_meV_per_magnetic_atom": 3.8}]}, "ground_state": {"method": "r²SCAN", "program": "dft", "energy_above_hull_meV_per_atom": 0}, "notes_on_the_results": {"notes": ["By their coarse meshes of k-points, the list's energies can be several meV off.", "The magnetic order is undecided, since the lowest states are too close to rank with confidence. One of them has opposed spins and no net moment, and the values are for another.", "This is the lowest state found from nine collinear starts. The list's distances and energies, per Ce, are from rougher runs with fewer k-points, on the structure relaxed from parallel spins. With the full k-points, and relaxed only where that promised a gain, the best other state lies 0.6 meV per Ce higher. The list leaves out further states, from −54 up.", "The rougher runs and the final ones disagree by far more than their k-points explain, so they probably reached different fillings of the orbitals. So the differences from parallel spins in the list aren't couplings of the spins, and the order is in doubt.", "Spin–orbit coupling takes the ground state's density of states at the Fermi level from 0.36 to 0.04 per eV per atom."]}}